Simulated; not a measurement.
{"formula": "Cd4Te3Se", "space_group": "P-43m", "property": "second-order optical susceptibility", "method": {"name": "r²SCAN perturbation theory to third order, for the electrons at low frequency with the ions held, on the structure from r²SCAN+rVV10", "program": "The DFT code, with our own scripts for the figures over directions", "known_error": "In our tests on CdTe, ZnGeP₂, GaAs and ZnO, whose gaps in r²SCAN are under 1.5 eV, the largest entries were 1.2, 1.2, 1.35 and 3.2 times those measured with infrared light (ZnO's by Zu et al., arXiv:2304.14532), and a smaller entry was far rougher."}, "notes": ["The response has local fields but no excitons, and keeps r²SCAN's own gap, which is about 1.1 eV on its k-mesh, though a mesh can miss the band edges.", "d is half of χ⁽²⁾, in Voigt's notation with x, y and z along a, b and c. Symmetry, and Kleinman's at low frequency, gives the entries that aren't listed, and all change sign in the inverted crystal.", "A powder's d is Kurtz and Perry's root mean square over orientations, which ignores phase matching. The largest d is a size, without its sign.", "A direction in square brackets is a lattice vector's.", "The values leave out spin–orbit coupling.", "The remaining notes are on the crystal's structure and ground state.", "Without spin–orbit coupling, a narrow gap in r²SCAN+rVV10 of a compound of Sb, Te, Hg or Tl can be too wide as well as too narrow.", "With spin–orbit coupling a gap in r²SCAN+rVV10 is usually too narrow, so it needn't be nearer the real one than the gap without."], "values": {"powder_d_pm_per_V": 50.6, "largest_d_with_pump_and_harmonic_polarised_alike_pm_per_V": 69.1, "light_polarised_for_that_d": "along [111]", "d_pm_per_V": {"d14": -59.8}, "refractive_index": 2.706, "miller_ratio_pm_per_V": 0.2}, "structure": {"cell": {"a": 6.414}, "sites": [["Cd", "4e", 0.2409, 0.2409, 0.2409], ["Te", "3c", 0, 0.5, 0.5], ["Se", "1a", 0, 0, 0]], "relaxed_in": "r²SCAN+rVV10", "starting_structure": "an ordered model of a disordered alloy, made by putting other elements into a structure from the Materials Project or the Crystallography Open Database and relaxing it with the learned potential PET-OMat"}, "ground_state": {"method": "r²SCAN+rVV10", "program": "dft", "energy_above_hull_meV_per_atom": 11, "magnetic_order": "none"}, "notes_on_the_results": {"notes": ["Miller's ratio is the powder's d over the cube of the mean linear susceptibility. The run bounds its own numerical error at 0.01 pm/V in an entry of d."]}, "run_times": {"this_property": ["r²SCAN DFPT Raman tensors and χ⁽²⁾ with their ground state (8 atoms, 4×4×4 k-mesh, 9×9×9 k-mesh for the density and further k-points of its own for the field's response): 5.7 min on 16 vCPUs (AMD EPYC)."]}}